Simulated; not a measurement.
{"formula": "YbRu2P2", "space_group": "I4/mmm", "property": "Bader charges", "method": {"name": "r²SCAN, with Bader's analysis of the density", "program": "our DFT code", "known_error": "In our tests on over 100 crystals, our DFT code's and VASP's mean charges of an element differed by 0.01 e in the median, and by about 0.3 e at most, in perchlorates, where our DFT code's match a calculation with all the electrons."}, "notes": ["A Bader charge is not an oxidation state: in a salt it's usually smaller, and in an alloy it also counts how the atoms share the space.", "Our own script averages the atoms' charges, and gives any maximum of the density on a bond between two like atoms of a non-metal or metalloid to those atoms.", "Electrons between the atoms, as in an electride, count as an atom's unless the density has a maximum there.", "The values leave out spin–orbit coupling.", "The remaining notes are on the crystal's structure and ground state.", "r²SCAN binds trivalent Yb too weakly, by about 0.6 eV for each Yb atom beyond its usual error, and divalent YbCl₂ by 0.4, in our tests against measurement. It also puts Yb's filled 4f levels too high, which narrows the gap of a compound of divalent Yb or closes it."], "caution": "The crystal's structure or ground state is in some doubt; see the notes after the results.", "structure": {"cell": {"a": 4.031, "c": 9.579}, "sites": [["Yb", "2a", 0, 0, 0], ["Ru", "4d", 0, 0.5, 0.25], ["P", "4e", 0, 0, 0.3719]], "relaxed_in": "r²SCAN", "starting_structure": "a calculated one from the Materials Project"}, "values": {"mean_charges_e": {"Yb": 1.48, "Ru": -0.27, "P": -0.47}, "mean_basin_volumes_Å3": {"Yb": 14.6, "Ru": 16.1, "P": 15.5}}, "ground_state": {"method": "r²SCAN", "program": "our DFT code", "energy_above_hull_meV_per_atom": 0, "magnetic_order": "none"}, "notes_on_the_results": {"notes": ["The remaining notes are on the crystal's structure and ground state.", "Spin–orbit coupling takes the ground state's density of states at the Fermi level from 0.45 to 0.75 per eV per atom. So large a change may come from a sharp peak, and is then unreliable."]}, "run_times": {"this_property": ["Our DFT code, r²SCAN single point with Bader charges (5 atoms, 1,152 k-points): 17 s on 4 vCPUs (AMD EPYC)."]}}